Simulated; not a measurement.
{"formula": "CaIr2Al10", "space_group": "Cmcm", "property": "relaxed structure and formation energy", "method": {"name": "r²SCAN", "program": "dft", "known_error": "On alloys and other crystals with few anions or none in our tests, it missed measured formation enthalpies by 0.05 eV per atom and volumes by 1.5% on average. Its competing phases and elements may have used any of our builds. Put on one zero, their energies agreed within 0.13 meV per atom in nine of ten, but about one magnetic run in fifty ended in another state."}, "notes": ["A learned potential took the relaxation's first steps, and DFT finished it. No distortion of lower symmetry was looked for, except any that an order of spins or orbitals brings, so the crystal may be unstable against one.", "The values with spin–orbit coupling rest on a further run, with no atom moved. All the others leave it out.", "The hull is built from a list of measured and predicted phases of these elements, in the same method. Most of those were relaxed by a learned potential and then loosely by DFT, which in a few left the potential's cell as it was.", "In our tests the cohesive energies of 22 transition metals missed by 0.4 eV per atom on average, and a compound carries its elements' errors in proportion.", "The states at the Fermi level are averaged over about 0.1 eV.", "A label such as Al1 counts that element's sites, in the structure's order.", "The formation energy is relative to fcc Ca, fcc Ir and fcc Al.", "Our list of phases has no other structure of this formula, so none was compared."], "structure": {"cell": {"a": 9.055, "b": 10.251, "c": 9.076}, "sites": [["Ca", "4c", 0, 0.1265, 0.25], ["Ir", "8d", 0.25, 0.25, 0], ["Al", "8e", 0.2225, 0, 0], ["Al", "8f", 0, 0.1581, 0.6018], ["Al", "8f", 0, 0.3789, 0.0531], ["Al", "8g", 0.1479, 0.6279, 0.25], ["Al", "8g", 0.2235, 0.3661, 0.25]], "relaxed_in": "r²SCAN", "before_relaxation": {"source": "a calculated one from the Alexandria database", "space_group": "Cmcm", "cell": {"a": 9.128, "b": 10.296, "c": 9.154}, "sites": [["Ca", "4c", 0, 0.127, 0.25], ["Ir", "8d", 0.25, 0.25, 0], ["Al", "8e", 0.2206, 0, 0], ["Al", "8f", 0, 0.1574, 0.6024], ["Al", "8f", 0, 0.3786, 0.0517], ["Al", "8g", 0.1481, 0.6279, 0.25], ["Al", "8g", 0.2201, 0.366, 0.25]]}}, "values": {"formation_energy_eV_per_atom": -0.58, "energy_above_hull_meV_per_atom": 0, "cohesive_energy_eV_per_atom": 4.6, "band_gap_eV": 0.0, "states_at_fermi_level_per_eV_per_atom": 0.15, "unenhanced_sommerfeld_coefficient_mJ_per_K2_per_mol_of_atoms": 0.36, "density_g_per_cm3": 5.47, "volume_Å3_per_atom": 16.2, "magnetic_order": "none", "formation_energy_with_spin_orbit_eV_per_atom": -0.573, "band_gap_with_spin_orbit_eV": 0.0, "states_at_fermi_level_with_spin_orbit_per_eV_per_atom": 0.15, "dimensions_of_bonding": 3, "is_polar": false, "nearest_neighbours_Å": {"Ir–Al": 2.57, "Al–Al": 2.66, "Ca–Al": 3.14}, "neighbours": {"Ca": "16 Al at 3.14 to 3.66 Å and 4 Ir at 3.45 Å", "Ir": "10 Al at 2.57 to 2.75 Å and 2 Ca at 3.45 Å [icosahedron]", "Al1": "2 Ir at 2.57 Å, 8 Al at 2.70 to 2.87 Å and 2 Ca at 3.30 Å [distorted icosahedron]", "Al2": "2 Ir at 2.62 Å, 8 Al at 2.66 to 2.90 Å and 2 Ca at 3.21 Å [distorted icosahedron]", "Al3": "8 Al at 2.66 to 3.06 Å, 2 Ir at 2.67 Å and 1 Ca at 3.14 Å", "Al4": "9 Al at 2.68 to 3.06 Å, 2 Ir at 2.75 Å and 1 Ca at 3.19 Å", "Al5": "2 Ir at 2.57 Å, 8 Al at 2.70 to 2.85 Å and 2 Ca at 3.18 and 3.66 Å"}, "lowest_mixture_of_other_formulas": [{"formula": "Ca2Ir3Al9", "space_group": "Cmcm", "share_of_atoms": 0.538, "formation_energy_eV_per_atom": -0.805}, {"formula": "Al", "share_of_atoms": 0.25}, {"formula": "Ir2Al9", "space_group": "P2_1/c", "share_of_atoms": 0.211, "formation_energy_eV_per_atom": -0.549, "structure_is_from": "the Materials Project"}], "energy_above_that_mixture_meV_per_atom": -31}, "notes_on_the_results": {"notes": ["The relaxed crystal is itself among the listed phases, one from Alexandria.", "No moments survive from a start with parallel spins."]}, "run_times": {"relaxation_and_ground_state": ["The learned potential PET-MAD, first guess at the structure, which DFT may not use (26 atoms): 18 s on 4 vCPUs (AMD EPYC).", "r²SCAN single point, 2 runs (26 atoms): 14 s (72 k-points, light settings) and 29 s (32 k-points, spin-polarised) on 4 vCPUs (AMD EPYC).", "r²SCAN single point, 2 runs (26 atoms): 11 s (72 k-points, spin-polarised, light settings) and 17 s (240 k-points) on 16 vCPUs (AMD EPYC).", "r²SCAN relaxation (26 atoms, 108 k-points, 6 steps): 13 s on 16 vCPUs (AMD EPYC).", "r²SCAN single point with band energies (26 atoms, 108 k-points, bands at 109 k-points): 21 s on 16 vCPUs (AMD EPYC).", "r²SCAN single point with density of states (26 atoms, 64 k-points, 512-point k-mesh for the density of states): 14 s on 16 vCPUs (AMD EPYC).", "r²SCAN+SOC single point with density of states (26 atoms, 64 k-points, 512-point k-mesh for the density of states): 71 s on 16 vCPUs (AMD EPYC).", "Together these used 43 vCPU-minutes."]}}